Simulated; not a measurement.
{"series": "recombinative desorption, as the site's atoms change (reaction: I* + H* → HI(g); crystal: Si; face: (110); cover of the other sites: H; site: two bonded surface atoms)", "what_changes": "the site's atoms", "about": "These values are gathered from the members' own records, and the series may have further members that aren't given here. A pair of members is compared in the methods that have both. The methods disagree on it if two put it in opposite orders, each by more than any stated margin, and it's otherwise too close to tell if one is within that margin. Signs are counted likewise. A percentage is null where the mean size is within the margin. Agreement between methods doesn't show that they're right.", "quantities": [{"quantity": "the barrier from the lowest earlier minimum on the surface to the saddle, in eV", "methods_and_checks": [{"for": ["at two bonded surface atoms (Ge–I and Ge–H)"], "about": "Plane-wave PAW DFT on slabs in the DFT code, with no zero-point terms. A learned potential proposed the structures, r²SCAN+rVV10 converged them, and any other method is a single point on those. This sort of step missed our check against measurements. Against 6 measured barriers to the desorption of H₂ from Si, Ge and diamond, and of HCl and HBr from Ge, with zero-point terms added and the lowest of our mechanisms for each, r²SCAN+rVV10 was off by 0.33 eV on average (15% of their mean size), and too high in 4. On the same structures the error was 0.34 eV (15%) in HSE06-D3(BJ), 0.43 eV (19%) in rev-vdW-DF2, 0.49 eV (21%) in RPBE. Of 8 differences over 0.3 eV between those cases, r²SCAN+rVV10 had the right sign in 8, and was off by 0.63 eV (39%) on average. Most of the references rest on desorption peaks with an assumed prefactor, and are uncertain by about 15%. The largest misses, on diamond, are each for one mechanism. RPBE has no dispersion term, so can put a state that dispersion binds, as it does a large adsorbed molecule, far too high. The methods' agreement is therefore also counted without it. A value “on a cluster” is a hybrid's on the slab, corrected to the named method on a cluster that is cut from it, and so isn't independent of that hybrid's."}, {"for": ["at two bonded surface atoms (Si–I and Si–H)"], "about": "Plane-wave PAW DFT on slabs in the DFT code, with no zero-point terms. A learned potential proposed the structures, r²SCAN+rVV10 converged them, and any other method is a single point on those. This sort of step missed our check against measurements. Against 6 measured barriers to the desorption of H₂ from Si, Ge and diamond, and of HCl and HBr from Ge, with zero-point terms added and the lowest of our mechanisms for each, r²SCAN+rVV10 was off by 0.33 eV on average (15% of their mean size), and too high in 4. On the same structures the error was 0.34 eV (15%) in HSE06-D3(BJ), 0.43 eV (19%) in rev-vdW-DF2, 0.49 eV (21%) in RPBE. Of 8 differences over 0.3 eV between those cases, r²SCAN+rVV10 had the right sign in 8, and was off by 0.63 eV (39%) on average. Most of the references rest on desorption peaks with an assumed prefactor, and are uncertain by about 15%. The largest misses, on diamond, are each for one mechanism. RPBE has no dispersion term, so can put a state that dispersion binds, as it does a large adsorbed molecule, far too high. The methods' agreement is therefore also counted without it."}], "members": [{"member": "at two bonded surface atoms (Ge–I and Ge–H)", "r²SCAN+rVV10": 2.05, "CCSD(T) on a cluster": 2.15, "HSE06-D3(BJ)": 2.05, "rev-vdW-DF2": 1.75, "RPBE": 1.74, "ωB97M-V on a cluster": 2.15}, {"member": "at two bonded surface atoms (Si–I and Si–H)", "note": "Its own record lists a doubt.", "r²SCAN+rVV10": 2.98, "HSE06-D3(BJ)": 2.96, "rev-vdW-DF2": 2.73, "RPBE": 2.6}], "agreement": {"margin": 0.03, "all methods but CCSD(T) on a cluster and RPBE and ωB97M-V on a cluster": {"on_each_member's_sign": {"agree": 2, "disagree": 0}, "on_each_pair's_order": {"agree": 1, "disagree": 0}}, "all methods": {"on_each_member's_sign": {"agree": 2, "disagree": 0}, "on_each_pair's_order": {"agree": 1, "disagree": 0}}, "HSE06-D3(BJ) against r²SCAN+rVV10": {"on_each_member's_sign": {"agree": 2, "disagree": 0}, "on_each_pair's_order": {"agree": 1, "disagree": 0}, "mean_difference": -0.01, "mean_absolute_difference_as_percent_of_the_mean_size": 0.4, "mean_absolute_difference_in_changes_between_members_as_percent_of_their_mean_size": 2.2}, "rev-vdW-DF2 against r²SCAN+rVV10": {"on_each_member's_sign": {"agree": 2, "disagree": 0}, "on_each_pair's_order": {"agree": 1, "disagree": 0}, "mean_difference": -0.275, "mean_absolute_difference_as_percent_of_the_mean_size": 10.9, "mean_absolute_difference_in_changes_between_members_as_percent_of_their_mean_size": 5.4}, "RPBE against r²SCAN+rVV10": {"on_each_member's_sign": {"agree": 2, "disagree": 0}, "on_each_pair's_order": {"agree": 1, "disagree": 0}, "mean_difference": -0.345, "mean_absolute_difference_as_percent_of_the_mean_size": 13.7, "mean_absolute_difference_in_changes_between_members_as_percent_of_their_mean_size": 7.5}}}, {"quantity": "the largest rise on the whole way from the reactants to the products, any desorption included, in eV", "methods_and_checks": [{"for": ["at two bonded surface atoms (Ge–I and Ge–H)"], "about": "Plane-wave PAW DFT on slabs in the DFT code, with no zero-point terms. A learned potential proposed the structures, r²SCAN+rVV10 converged them, and any other method is a single point on those. This sort of step missed our check against measurements. Against 6 measured barriers to the desorption of H₂ from Si, Ge and diamond, and of HCl and HBr from Ge, with zero-point terms added and the lowest of our mechanisms for each, r²SCAN+rVV10 was off by 0.33 eV on average (15% of their mean size), and too high in 4. On the same structures the error was 0.34 eV (15%) in HSE06-D3(BJ), 0.43 eV (19%) in rev-vdW-DF2, 0.49 eV (21%) in RPBE. Of 8 differences over 0.3 eV between those cases, r²SCAN+rVV10 had the right sign in 8, and was off by 0.63 eV (39%) on average. Most of the references rest on desorption peaks with an assumed prefactor, and are uncertain by about 15%. The largest misses, on diamond, are each for one mechanism. RPBE has no dispersion term, so can put a state that dispersion binds, as it does a large adsorbed molecule, far too high. The methods' agreement is therefore also counted without it. A value “on a cluster” is a hybrid's on the slab, corrected to the named method on a cluster that is cut from it, and so isn't independent of that hybrid's."}, {"for": ["at two bonded surface atoms (Si–I and Si–H)"], "about": "Plane-wave PAW DFT on slabs in the DFT code, with no zero-point terms. A learned potential proposed the structures, r²SCAN+rVV10 converged them, and any other method is a single point on those. This sort of step missed our check against measurements. Against 6 measured barriers to the desorption of H₂ from Si, Ge and diamond, and of HCl and HBr from Ge, with zero-point terms added and the lowest of our mechanisms for each, r²SCAN+rVV10 was off by 0.33 eV on average (15% of their mean size), and too high in 4. On the same structures the error was 0.34 eV (15%) in HSE06-D3(BJ), 0.43 eV (19%) in rev-vdW-DF2, 0.49 eV (21%) in RPBE. Of 8 differences over 0.3 eV between those cases, r²SCAN+rVV10 had the right sign in 8, and was off by 0.63 eV (39%) on average. Most of the references rest on desorption peaks with an assumed prefactor, and are uncertain by about 15%. The largest misses, on diamond, are each for one mechanism. RPBE has no dispersion term, so can put a state that dispersion binds, as it does a large adsorbed molecule, far too high. The methods' agreement is therefore also counted without it."}], "members": [{"member": "at two bonded surface atoms (Ge–I and Ge–H)", "r²SCAN+rVV10": 2.45, "CCSD(T) on a cluster": 2.56, "HSE06-D3(BJ)": 2.56, "rev-vdW-DF2": 2.1, "RPBE": 1.74, "ωB97M-V on a cluster": 2.57}, {"member": "at two bonded surface atoms (Si–I and Si–H)", "note": "Its own record lists a doubt.", "r²SCAN+rVV10": 3.16, "HSE06-D3(BJ)": 3.29, "rev-vdW-DF2": 3.1, "RPBE": 2.6}], "agreement": {"margin": 0.03, "all methods but CCSD(T) on a cluster and RPBE and ωB97M-V on a cluster": {"on_each_member's_sign": {"agree": 2, "disagree": 0}, "on_each_pair's_order": {"agree": 1, "disagree": 0}}, "all methods": {"on_each_member's_sign": {"agree": 2, "disagree": 0}, "on_each_pair's_order": {"agree": 1, "disagree": 0}}, "HSE06-D3(BJ) against r²SCAN+rVV10": {"on_each_member's_sign": {"agree": 2, "disagree": 0}, "on_each_pair's_order": {"agree": 1, "disagree": 0}, "mean_difference": 0.12, "mean_absolute_difference_as_percent_of_the_mean_size": 4.3, "mean_absolute_difference_in_changes_between_members_as_percent_of_their_mean_size": 2.8}, "rev-vdW-DF2 against r²SCAN+rVV10": {"on_each_member's_sign": {"agree": 2, "disagree": 0}, "on_each_pair's_order": {"agree": 1, "disagree": 0}, "mean_difference": -0.205, "mean_absolute_difference_as_percent_of_the_mean_size": 7.3, "mean_absolute_difference_in_changes_between_members_as_percent_of_their_mean_size": 40.8}, "RPBE against r²SCAN+rVV10": {"on_each_member's_sign": {"agree": 2, "disagree": 0}, "on_each_pair's_order": {"agree": 1, "disagree": 0}, "mean_difference": -0.635, "mean_absolute_difference_as_percent_of_the_mean_size": 22.6, "mean_absolute_difference_in_changes_between_members_as_percent_of_their_mean_size": 21.1}}}, {"quantity": "the reaction energy, in eV", "methods_and_checks": [{"for": ["at two bonded surface atoms (Ge–I and Ge–H)"], "about": "Plane-wave PAW DFT on slabs in the DFT code, with no zero-point terms. A learned potential proposed the structures, r²SCAN+rVV10 converged them, and any other method is a single point on those. This sort of step missed our check against measurements. Against 6 measured barriers to the desorption of H₂ from Si, Ge and diamond, and of HCl and HBr from Ge, with zero-point terms added and the lowest of our mechanisms for each, r²SCAN+rVV10 was off by 0.33 eV on average (15% of their mean size), and too high in 4. On the same structures the error was 0.34 eV (15%) in HSE06-D3(BJ), 0.43 eV (19%) in rev-vdW-DF2, 0.49 eV (21%) in RPBE. Of 8 differences over 0.3 eV between those cases, r²SCAN+rVV10 had the right sign in 8, and was off by 0.63 eV (39%) on average. Most of the references rest on desorption peaks with an assumed prefactor, and are uncertain by about 15%. The largest misses, on diamond, are each for one mechanism. RPBE has no dispersion term, so can put a state that dispersion binds, as it does a large adsorbed molecule, far too high. The methods' agreement is therefore also counted without it. A value “on a cluster” is a hybrid's on the slab, corrected to the named method on a cluster that is cut from it, and so isn't independent of that hybrid's."}, {"for": ["at two bonded surface atoms (Si–I and Si–H)"], "about": "Plane-wave PAW DFT on slabs in the DFT code, with no zero-point terms. A learned potential proposed the structures, r²SCAN+rVV10 converged them, and any other method is a single point on those. This sort of step missed our check against measurements. Against 6 measured barriers to the desorption of H₂ from Si, Ge and diamond, and of HCl and HBr from Ge, with zero-point terms added and the lowest of our mechanisms for each, r²SCAN+rVV10 was off by 0.33 eV on average (15% of their mean size), and too high in 4. On the same structures the error was 0.34 eV (15%) in HSE06-D3(BJ), 0.43 eV (19%) in rev-vdW-DF2, 0.49 eV (21%) in RPBE. Of 8 differences over 0.3 eV between those cases, r²SCAN+rVV10 had the right sign in 8, and was off by 0.63 eV (39%) on average. Most of the references rest on desorption peaks with an assumed prefactor, and are uncertain by about 15%. The largest misses, on diamond, are each for one mechanism. RPBE has no dispersion term, so can put a state that dispersion binds, as it does a large adsorbed molecule, far too high. The methods' agreement is therefore also counted without it."}], "members": [{"member": "at two bonded surface atoms (Ge–I and Ge–H)", "r²SCAN+rVV10": 2.45, "CCSD(T) on a cluster": 2.56, "HSE06-D3(BJ)": 2.56, "rev-vdW-DF2": 2.1, "RPBE": 1.59, "ωB97M-V on a cluster": 2.57}, {"member": "at two bonded surface atoms (Si–I and Si–H)", "note": "Its own record lists a doubt.", "r²SCAN+rVV10": 3.16, "HSE06-D3(BJ)": 3.29, "rev-vdW-DF2": 3.1, "RPBE": 2.57}], "agreement": {"margin": 0.03, "all methods but CCSD(T) on a cluster and RPBE and ωB97M-V on a cluster": {"on_each_member's_sign": {"agree": 2, "disagree": 0}, "on_each_pair's_order": {"agree": 1, "disagree": 0}}, "all methods": {"on_each_member's_sign": {"agree": 2, "disagree": 0}, "on_each_pair's_order": {"agree": 1, "disagree": 0}}, "HSE06-D3(BJ) against r²SCAN+rVV10": {"on_each_member's_sign": {"agree": 2, "disagree": 0}, "on_each_pair's_order": {"agree": 1, "disagree": 0}, "mean_difference": 0.12, "mean_absolute_difference_as_percent_of_the_mean_size": 4.3, "mean_absolute_difference_in_changes_between_members_as_percent_of_their_mean_size": 2.8}, "rev-vdW-DF2 against r²SCAN+rVV10": {"on_each_member's_sign": {"agree": 2, "disagree": 0}, "on_each_pair's_order": {"agree": 1, "disagree": 0}, "mean_difference": -0.205, "mean_absolute_difference_as_percent_of_the_mean_size": 7.3, "mean_absolute_difference_in_changes_between_members_as_percent_of_their_mean_size": 40.8}, "RPBE against r²SCAN+rVV10": {"on_each_member's_sign": {"agree": 2, "disagree": 0}, "on_each_pair's_order": {"agree": 1, "disagree": 0}, "mean_difference": -0.725, "mean_absolute_difference_as_percent_of_the_mean_size": 25.8, "mean_absolute_difference_in_changes_between_members_as_percent_of_their_mean_size": 38.0}}}]}